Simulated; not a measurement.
{"formula": "BaGd2S4", "space_group": "Pnma", "property": "orbital make-up of the electronic states", "method": {"name": "r²SCAN+rVV10, with Löwdin's projections of the states", "program": "our DFT code", "known_error": "In our tests on 61 crystals, our DFT code and VASP agreed within 0.05 eV on a centre and 1 point on a share nine times in ten, but another choice of orbitals often changes a share by 10 to 60% of itself, and typically moves a centre by 0.1 eV, or by 0.3 for an early metal's d and 0.7 for a metal's p."}, "notes": ["Our DFT code projects the states on free atoms' orbitals, made orthogonal by Löwdin's method, and our own script averages over energy, so counts and shares are approximate.", "A shell's centre is the mean energy of the middle 80% of its filled states, over all its element's atoms, and its marks are the means around their 10% and 90% points. Its count includes its share of the bonds, so a formally empty shell has one too.", "r²SCAN puts Gd's filled 4f states about 3 eV too high, and its empty ones too low.", "Energies are from the valence-band top, and states are counted down to −12 eV, or −17 for Ba 5p, Gd 5d and S 3p. A shell may have gaps between its marks, so its centre is a mean and needn't be a level. Weight in a distant band can pull a mark far out, and the centre too.", "The shares of the highest filled and the lowest empty state are means over any states that are degenerate with them. Those within 0.3 eV can differ, since a flatter band nearby can outweigh that state.", "The rest of the states lies in shells that aren't named, such as most elements' outer s, or in no orbital, as between the atoms. Most metals' empty p shells aren't projected on, so their neighbours' counts and shares take in part of that weight.", "The empty d shell of Ba is projected on for the shares, and not for the counts.", "The d shells of Ba and Gd are wide enough to take in part of the neighbours' states, so their weight in the filled states can be too high.", "These states are calculated without spin–orbit coupling, which would split Ba 5p and Gd 4f.", "The remaining notes are on the crystal's structure and ground state.", "The gap in r²SCAN+rVV10 is typically 20 to 30% too narrow, by our tests.", "r²SCAN+rVV10 can choose the wrong magnetic order, or give one to a crystal that really has none."], "caution": "The crystal's structure or ground state is in some doubt; see the notes after the results.", "values": {"filled_shells": {"Ba 5p": {"electrons_per_atom": 6.0, "centre_eV": -11.93, "lower_mark_eV": -12.6, "upper_mark_eV": -10.8}, "Gd 5d": {"electrons_per_atom": 1.8, "centre_eV": null, "lower_mark_eV": null, "upper_mark_eV": -1.1}, "Gd 4f": {"electrons_per_atom": 7.1, "centre_eV": -3.96, "lower_mark_eV": -4.1, "upper_mark_eV": -3.8}, "S 3p": {"electrons_per_atom": 4.9, "centre_eV": -1.63, "lower_mark_eV": -2.8, "upper_mark_eV": -0.6}}, "shares_within_0.3_eV_of_the_valence_band_top_percent": {"S 3p": 90, "Gd 4f": 4, "Gd 5d": 3, "Ba 5d": 1, "the rest": 2}, "shares_within_0.3_eV_of_the_conduction_band_bottom_percent": {"Gd 5d": 52, "Ba 5d": 32, "S 3p": 5, "Gd 4f": 4, "the rest": 7}, "shares_of_the_highest_filled_state_percent": {"S 3p": 92, "Gd 4f": 4, "Gd 5d": 2, "the rest": 2}, "shares_of_the_lowest_empty_state_percent": {"Gd 5d": 52, "Ba 5d": 35, "S 3p": 4, "Gd 4f": 1, "the rest": 8}}, "structure": {"cell": {"a": 12.236, "b": 4.077, "c": 14.593}, "sites": [["Ba", "4c", 0.2442, 0.25, 0.1605], ["Gd", "4c", 0.0717, 0.25, 0.3919], ["Gd", "4c", 0.0777, 0.25, 0.8972], ["S", "4c", 0.0798, 0.25, 0.5786], ["S", "4c", 0.2908, 0.25, 0.8318], ["S", "4c", 0.3725, 0.25, 0.5224], ["S", "4c", 0.4804, 0.25, 0.2827]], "relaxed_in": "r²SCAN+rVV10", "starting_structure": "a calculated one from the Materials Project"}, "ground_state": {"method": "r²SCAN+rVV10", "program": "our DFT code", "energy_above_hull_meV_per_atom": 0, "magnetic_order": "antiferromagnetic", "kind_of_order_is_decided_in_this_method": false}, "notes_on_the_results": {"notes": ["Part of Gd 5d lies far down, among the s bands, which pull its lower mark down to −11.3 eV, and can pull its centre too, which comes out at −3.16 eV, so neither is given as a value.", "The highest energy at which Ba 5p holds most of the states is −11.59 eV, with no empty range between that and the next filled states.", "The remaining notes are on the crystal's structure and ground state.", "The magnetic order is undecided, since the lowest states are too close to rank with confidence.", "The gap depends on the order: in r²SCAN+rVV10 and on the same k-points, another state, with a net moment of 3.5 μB per formula unit, has a gap that is 0.06 eV narrower."]}, "run_times": {"this_property": ["Our DFT code, r²SCAN+rVV10 single point with density of states, 2 runs (28 atoms, 54 k-points, 280-point k-mesh for the density of states, spin-polarised): 9.6 to 12 min each on 16 vCPUs (AMD EPYC).", "Of these, the runs added for the analysis of the shells (methods run: r²SCAN+rVV10) used 3.3 vCPU-hours.", "Of these, the runs added for the analysis of the band edges (methods run: r²SCAN+rVV10) used 2.6 vCPU-hours.", "A calculation may also rest on runs that weren't added for it."]}}